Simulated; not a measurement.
{"formula": "AlAs3S5Cl4", "space_group": "P2_1/m", "property": "electric field gradients and quadrupole couplings", "method": {"name": "r²SCAN+rVV10", "program": "dft", "known_error": "In our tests on 74 crystals, 83 quadrupole couplings of various elements lay typically 10% from the measured ones, and within 25% four times in five, though small ones can be far off."}, "notes": ["The gradients are for atoms at rest. Vzz is the tensor's principal value of largest size. A coupling is the size of eQVzz/h, for the isotope's tabulated quadrupole moment Q (Stone, IAEA, INDC(NDS)-0833, 2021). A site's number counts its element's sites in the structure's order.", "The remaining notes are on the crystal's structure and ground state.", "In a crystal of molecules, the gap in r²SCAN+rVV10 was typically 35 to 45% narrower than by G₀W₀ in our tests."], "caution": "Some of these results are doubtful; see the notes after them.", "structure": {"cell": {"a": 6.28, "b": 9.796, "c": 11.435, "beta": 104.16}, "sites": [["Al", "2e", 0.0347, 0.25, 0.2229], ["As", "2e", 0.5306, 0.25, 0.5505], ["As", "4f", 0.4425, 0.5772, 0.1617], ["S", "2e", 0.3803, 0.25, 0.906], ["S", "2e", 0.8293, 0.25, 0.8339], ["S", "2e", 0.8862, 0.25, 0.6693], ["S", "4f", 0.4221, 0.0657, 0.6386], ["Cl", "2e", 0.3768, 0.25, 0.226], ["Cl", "2e", 0.9894, 0.25, 0.4019], ["Cl", "4f", 0.1082, 0.5692, 0.8728]], "relaxed_in": "r²SCAN+rVV10", "starting_structure": "a calculated one from the Materials Project"}, "values": {"sites": {"Al": {"Vzz_1e21_V_per_m2": -0.49, "asymmetry": 0.32, "isotope": "27Al", "quadrupole_coupling_size_MHz": 1.74, "highest_NQR_line_MHz": 0.511}, "As1": {"Vzz_1e21_V_per_m2": -21.0, "asymmetry": 0.33, "isotope": "75As", "quadrupole_coupling_size_MHz": 158, "highest_NQR_line_MHz": 80.5}, "As2": {"Vzz_1e21_V_per_m2": -19.7, "asymmetry": 0.73, "isotope": "75As", "quadrupole_coupling_size_MHz": 148, "highest_NQR_line_MHz": 80.5}, "S1": {"Vzz_1e21_V_per_m2": -18.1, "asymmetry": 0.45, "isotope": "33S", "quadrupole_coupling_size_MHz": 30.3, "highest_NQR_line_MHz": 15.7}, "S2": {"Vzz_1e21_V_per_m2": -15.0, "asymmetry": 0.83, "isotope": "33S", "quadrupole_coupling_size_MHz": 25.1, "highest_NQR_line_MHz": 13.9}, "S3": {"Vzz_1e21_V_per_m2": -23.0, "asymmetry": 0.93, "isotope": "33S", "quadrupole_coupling_size_MHz": 38.6, "highest_NQR_line_MHz": 21.9}, "S4": {"Vzz_1e21_V_per_m2": -18.5, "asymmetry": 0.63, "isotope": "33S", "quadrupole_coupling_size_MHz": 31.0, "highest_NQR_line_MHz": 16.5}, "Cl1": {"Vzz_1e21_V_per_m2": 11.5, "asymmetry": 0.23, "Vzz_axis": "along a (towards a neighbouring Al)", "isotope": "35Cl", "quadrupole_coupling_size_MHz": 22.7, "highest_NQR_line_MHz": 11.5}, "Cl2": {"Vzz_1e21_V_per_m2": 11.9, "asymmetry": 0.17, "Vzz_axis": "towards a neighbouring Al", "isotope": "35Cl", "quadrupole_coupling_size_MHz": 23.4, "highest_NQR_line_MHz": 11.8}, "Cl3": {"Vzz_1e21_V_per_m2": 11.0, "asymmetry": 0.09, "Vzz_axis": "towards a neighbouring Al", "isotope": "35Cl", "quadrupole_coupling_size_MHz": 21.7, "highest_NQR_line_MHz": 10.8}}}, "ground_state": {"method": "r²SCAN+rVV10", "program": "dft", "energy_above_hull_meV_per_atom": 0, "magnetic_order": "none"}, "notes_on_the_results": {"notes": ["By Löwdin's projections, Cl1's p orbital along the axis of Vzz holds 1.70 electrons, and the two across it 1.89 each on average; Cl2's p orbital along the axis of Vzz holds 1.71 electrons, and the two across it 1.90 each on average; Cl3's p orbital along the axis of Vzz holds 1.71 electrons, and the two across it 1.90 each on average. These counts move charge from anions to cations, so they compare only between sites with like neighbours, and to about 0.03 electron. In our tests an imbalance of under 0.2 electron followed the gradient poorly.", "Where the asymmetry is near 1, Vzz's sign and axis say little."]}, "run_times": {"this_property": ["r²SCAN+rVV10 single point with electric field gradients (26 atoms, 60 k-points): 12 s on 16 vCPUs (AMD EPYC).", "r²SCAN+rVV10 single point (26 atoms, 60 k-points): 40 s on 16 vCPUs (Intel Xeon).", "Together these used 14 vCPU-minutes."]}}